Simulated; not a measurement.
{"formula": "MoFe2P12", "space_group": "Pbcn", "property": "point defect", "of": {"defect": "interstitial H"}, "method": {"name": "r²SCAN supercell at one k-point, searched from several starting structures in PBEsol, corrected for its size, and set against HSE06's band edges", "program": "VASP 6.6.1, with our DFT code for the band edges and the permittivity, and pydefect 0.10.1 for the correction", "known_error": "Hydrogen's levels were 0.07 eV from measured ones on average in eight semiconductors; formation energies were 0.5 eV off for Schottky and Frenkel pairs, nearly all in halides, and a like calculation of neutral oxygen vacancies was 0.8 eV off."}, "notes": ["Charges from +1 to −1 were calculated, in a supercell of 120 atoms whose images lie 11.4 Å apart. There, at one mean-value k-point, away from Γ, VASP relaxed 13 defect structures with PBEsol, and then, with r²SCAN, the best at each charge that the defect held. A relaxation stops, often at its first step in the second functional, once it is predicted to gain under 4 meV more in the first or 8 meV in the second, and that gain is counted. One that runs out of steps may have up to 50 meV left. The size correction (after Kumagai and Oba) uses a static permittivity of 23 to 24 by axis, from our DFT code's perturbation theory with r²SCAN. That functional gives this crystal a direct gap of only 0.53 eV, so the permittivity is a rough one, from a coarse k-mesh that avoids the points of high symmetry.", "This method can miss carriers that trap themselves on low-spin Co in its oxides, so it may miss one on Fe here, and a shallow level may in truth be deep.", "H₂ is taken as no richer than at 1000 K and 1 bar, and all else is at 0 K.", "Only its likeliest places were calculated, so a lower one may have been missed. Only the nearest neighbours are listed, so longer bonds may be left out. HSE06 may make the gap of a non-magnetic compound of Fe far too wide, as it does pyrite's by over 1 eV, so levels may lie nearer one edge or both than is given. The edges' error also passes into the formation energies of charged states, and of those with a shallow or localised carrier.", "The remaining notes are on the crystal's structure and ground state.", "r²SCAN puts the magnetic metals Cr, Fe and Co too low in energy beside many of their compounds, so one that has been made can seem unstable, most of all where that element is among its competing phases."], "caution": "Some of these results are doubtful; see the notes after them.", "structure": {"cell": {"a": 13.734, "b": 5.676, "c": 11.102}, "sites": [["Mo", "4c", 0, 0.1001, 0.25], ["Fe", "8d", 0.1505, 0.3961, 0.5417], ["P", "8d", 0.0081, 0.2461, 0.6012], ["P", "8d", 0.0872, 0.4381, 0.3559], ["P", "8d", 0.0917, 0.235, 0.0609], ["P", "8d", 0.1686, 0.016, 0.8044], ["P", "8d", 0.1893, 0.3807, 0.7295], ["P", "8d", 0.2025, 0.0315, 0.5002]], "relaxed_in": "r²SCAN", "starting_structure": "a measured one from the Crystallography Open Database"}, "values": {"host_band_gap_eV": 0.64, "stable_charges": [1, 0], "transition_levels": [{"charges": "+1/0", "above_valence_band_eV": 0.62, "below_conduction_band_eV": 0.02, "kind": "shallow donor"}], "formation_energy_with_fermi_level_at_valence_band_top_eV": {"+1": 0.98, "0": 1.6}, "formation_energy_with_fermi_level_in_mid_gap_eV": 1.3, "growth_for_these_energies": {"favours_the_defect": "most", "chemical_potentials_from_elements_at_0_K_eV": {"H": -0.71}, "in_equilibrium_with": ["H₂ gas at 1000 K and 1 bar"]}}, "ground_state": {"method": "r²SCAN", "program": "our DFT code", "energy_above_hull_meV_per_atom": 3, "magnetic_order": "none"}, "notes_on_the_results": {"notes": ["Aligned by the mean electrostatic potential, HSE06's valence-band top lies 0.47 eV below r²SCAN's, and its conduction-band bottom 0.06 eV above r²SCAN's, whose gap is 0.10 eV with the supercell's settings. Unless it is said below, a deep level stays put while those edges move, so its depth changes by that edge's shift.", "The level (+1/0) is shallow: no deeper state of its electron was found by a search that began in PBEsol, and a hydrogen-like model with a calculated band mass of 0.61 free-electron masses binds it by roughly 0.015 eV.", "At a charge of +1, it has 1 Mo at 1.65 Å.", "With the Fermi level at the valence-band top, the formation energy is 3.12 eV at a charge of −1. By these runs that charge is never stable, and in a larger cell the defect may not keep it.", "The remaining notes are on the crystal's structure and ground state.", "In r²SCAN, a gap as narrow as this crystal's is often half the real one, or less."]}, "run_times": {"this_property": ["Our DFT code, r²SCAN single point (60 atoms, 12 k-points): 29 s on 4 vCPUs (AMD EPYC).", "Our DFT code, HSE06 single point with band energies (60 atoms, 8 k-points, bands at 2 k-points): 6.2 min on 32 vCPUs (AMD EPYC).", "Our DFT code, r²SCAN single point with band energies (60 atoms, 45 k-points, bands at 4 k-points): 18 s on 16 vCPUs (AMD EPYC).", "Our DFT code, r²SCAN DFPT permittivity and Born charges with their ground state (60 atoms, 12 k-points): 30 min on 16 vCPUs (AMD EPYC).", "Our DFT code, r²SCAN DFPT Γ-point phonons with their ground state (60 atoms, 12 k-points): 11 h on 16 vCPUs (AMD EPYC).", "pydefect, finite-size charge corrections, 13 runs: 2 to 3 s each on 4 vCPUs (AMD EPYC), summing to 31 s.", "Its runs, timed or not, include those on the perfect crystal, and any on an element, but not those behind its hull of competing phases."]}}